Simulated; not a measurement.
{"formula": "Zn0.125Mg0.875GeAs2", "space_group": "I-42d", "property": "random alloy", "of": {"alloy": "Zn1-xMgxGeAs2", "x": 0.875}, "method": {"name": "r²SCAN on a special quasirandom cell of 96 atoms, at 0 K and without the entropy of mixing; the gap is HSE06's without spin–orbit coupling, self-consistent on one k-point, plus what a dense mesh adds in the end members, and with degenerate band edges averaged", "program": "The DFT code, and icet 4.0 for the arrangement", "known_error": "In our tests on 14 alloys of tetrahedral semiconductors, the gap (with spin–orbit coupling, where that was calculated) was on average 0.2 eV narrower than the measured one (mostly at low temperature); and six alloys' interaction parameters lay on average 0.03 eV from those fitted to phase diagrams, usually above."}, "notes": ["The gap with spin–orbit coupling is HSE06's, less the 0.05 eV that the coupling takes from the end members' gaps in r²SCAN, in proportion.", "In our tests two codes' mixing energies differed by up to 1.3 meV per atom, which here would be 0.05 eV in the interaction parameter.", "The cell holds only 3 Zn atoms, so it is a rough stand-in for a random alloy, above all for the bowing.", "The distances are means over each shared site's 4 nearest atoms.", "The formation energy is relative to hcp Mg, hcp Zn, diamond Ge and black As (not its usual form).", "Coordinates of k are in the reciprocal axes of the conventional cell."], "values": {"band_gap_eV": 1.39, "band_gap_with_spin_orbit_eV": 1.34, "gap_type": "direct", "valence_top_at": "Γ", "conduction_bottom_at": "Γ", "gaps_to_the_conduction_edge_at_other_points_eV": {"zone-boundary point k = (0.5, 0.5, 0)": 1.74}, "bowing_at_this_x_eV": 0.56, "end_members_gaps_in_this_structure_eV": {"ZnGeAs2": 1.04, "MgGeAs2": 1.51}, "mixing_energy_meV_per_atom": 3.8, "interaction_parameter_eV_per_shared_site": 0.139, "formation_energy_eV_per_atom": -0.339, "density_g_per_cm3": 4.29, "volume_Å3_per_atom": 24.4, "volume_above_vegards_law_percent": 0.1, "mean_nearest_neighbour_distances_Å": {"Zn–As": 2.5, "Mg–As": 2.61}}, "structure": {"cell": {"a": 5.918, "c": 11.145}, "sites": [[{"Zn": 0.125, "Mg": 0.875}, "4a", 0, 0, 0], ["Ge", "4b", 0, 0, 0.5], ["As", "8d", 0.2721, 0.25, 0.125]], "relaxed_in": "r²SCAN", "starting_structure": "one between the relaxed ZnGeAs2 and MgGeAs2, both begun in the structure of ZnGeAs2, which is a measured one from the Crystallography Open Database"}, "ground_state": {"method": "r²SCAN", "program": "dft", "energy_above_hull_meV_per_atom": 11}, "notes_on_the_results": {"notes": ["Among measured and predicted phases the hull is of Mg3As2 (Ia-3), GeAs (C2/m), GeAs2 (Pbam) and ZnGeAs2 (I-42d), and lies 7 meV per atom below the end members in this structure, from which the mixing energy is taken.", "The structure is the supercell's average, in ZnGeAs2's symmetry, and the atoms lie up to 0.14 Å from its sites. A learned potential took the relaxation's first steps, and DFT finished it."]}, "run_times": {"this_property": ["r²SCAN single point, 3 runs (8 atoms): from 9 s (75 k-points, spin-polarised) to 9 s (200 k-points) on 4 vCPUs (AMD EPYC), summing to 27 s.", "r²SCAN relaxation (8 atoms, 5×5×5 k-mesh, 5 steps): 12 s on 4 vCPUs (AMD EPYC).", "r²SCAN single point with band energies, 2 runs (8 atoms, 147 k-points): 9 s (bands at 13 k-points) and 14 s (bands at 70 k-points) on 4 vCPUs (AMD EPYC).", "The learned potential PET-MAD, first guess at the structure, which DFT may not use (8 atoms): 11 s on 4 vCPUs (AMD EPYC).", "r²SCAN single point, 4 runs (8 atoms): from 12 s (200 k-points) to 14 s (96 k-points) on 4 vCPUs (AMD EPYC), summing to 52 s.", "r²SCAN relaxation (8 atoms, 75 k-points, 5 steps): 14 s on 4 vCPUs (AMD EPYC).", "r²SCAN relaxation (96 atoms, 2×2×2 k-mesh, 4 steps): 1.8 min on 16 vCPUs (AMD EPYC).", "r²SCAN single point with band energies, 4 runs (8 atoms): from 10 s (12 k-points, bands at 5 k-points) to 15 s (75 k-points, bands at 49 k-points) on 4 vCPUs (AMD EPYC), summing to 46 s.", "r²SCAN single point with band energies (96 atoms, 1 k-point, bands at 3 k-points): 24 s on 16 vCPUs (AMD EPYC).", "The learned potential PET-MAD, relaxations of the shaken end members, with the choice of their supercell (96 atoms): 78 s on 4 vCPUs (AMD EPYC).", "HSE06 single point with band energies, 4 runs (8 atoms, bands at 5 k-points): from 20 s (12 k-points) to 27 s (75 k-points) on 16 vCPUs (AMD EPYC), summing to 93 s.", "icet and the learned potential PET-MAD, search for a special quasirandom structure, and its relaxation to start DFT from (96 atoms): 55 s on 4 vCPUs (AMD EPYC).", "r²SCAN+SOC single point with band energies, 2 runs (8 atoms, 12 k-points, bands at 5 k-points): 23 s each on 4 vCPUs (AMD EPYC).", "HSE06 single point with unfolded bands (96 atoms, 1 k-point, bands at 2 k-points): 25 min on 32 vCPUs (AMD EPYC).", "Together these used 15 vCPU-hours.", "Its runs, timed or not, include those on its pure end members."]}}